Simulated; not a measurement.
{"formula": "C15H12ClN5O", "space_group": "P2_1", "property": "effective masses", "method": {"name": "r²SCAN+rVV10 without spin–orbit coupling or phonons, as the bare bands' conductivity masses, averaged over each edge's carriers at 300 K", "program": "The DFT code and BoltzTraP2 26.3.1"}, "notes": ["A carrier's mass is the harmonic mean over directions.", "The distance to the next band is the least at one k-point, among the states within 0.1 eV of the edge.", "Values are capped at 50 mₑ. A heavier mass is only rough, and the interpolation's noise can make it far too light.", "Coordinates of k are in the reciprocal axes of the conventional cell.", "The remaining notes are on the crystal's structure and ground state.", "In a crystal of molecules, the gap in r²SCAN+rVV10 was typically 35 to 45% narrower than by G₀W₀ in our tests."], "structure": {"cell": {"a": 4.598, "b": 11.402, "c": 13.06, "beta": 95.18}, "sites": [["C", "2a", 0.0115, 0, 0.4704], ["C", "2a", 0.0019, 0.8729, 0.8362], ["C", "2a", 0.0301, 0.631, 0.6742], ["C", "2a", 0.0903, 0.0312, 0.3744], ["C", "2a", 0.1371, 0.3188, 0.0735], ["C", "2a", 0.1869, 0.5676, 0.4792], ["C", "2a", 0.2261, 0.7, 0.626], ["C", "2a", 0.2728, 0.5299, 0.3797], ["C", "2a", 0.2744, 0.7843, 0.0648], ["C", "2a", 0.3016, 0.668, 0.5293], ["C", "2a", 0.2741, 0.2866, 0.7829], ["C", "2a", 0.349, 0.8925, 0.1095], ["C", "2a", 0.3501, 0.1797, 0.8273], ["C", "2a", 0.4201, 0.6797, 0.0947], ["C", "2a", 0.4216, 0.391, 0.8144], ["H", "2a", 0.0254, 0.1542, 0.2494], ["H", "2a", 0.0982, 0.9213, 0.5083], ["H", "2a", 0.0945, 0.2913, 0.7232], ["H", "2a", 0.2229, 0.3894, 0.0282], ["H", "2a", 0.2428, 0.977, 0.3368], ["H", "2a", 0.238, 0.9731, 0.0851], ["H", "2a", 0.2355, 0.0996, 0.8043], ["H", "2a", 0.3208, 0.263, 0.1003], ["H", "2a", 0.3163, 0.7788, 0.6627], ["H", "2a", 0.4072, 0.4278, 0.2218], ["H", "2a", 0.3498, 0.4728, 0.7783], ["H", "2a", 0.493, 0.5501, 0.3594], ["O", "2a", 0.2656, 0.8675, 0.8291], ["N", "2a", 0.0708, 0.7499, 0.9889], ["N", "2a", 0.0922, 0.6334, 0.9721], ["N", "2a", 0.0894, 0.4708, 0.3203], ["N", "2a", 0.189, 0.4267, 0.2333], ["N", "2a", 0.2987, 0.5902, 0.0351], ["Cl", "2a", 0.4637, 0.2586, 0.5317]], "relaxed_in": "r²SCAN+rVV10", "starting_structure": "a measured one from the Crystallography Open Database"}, "values": {"electron_mass_mₑ": 4.0, "electron_masses_by_direction_mₑ": {"along a": 2.2, "along b": 3.4, "normal to the ab plane": "over 50"}, "electron_density_of_states_mass_mₑ": 3.7, "effective_density_of_conduction_states_at_300_K_per_cm3": 1.8e+20, "conduction_bottom_at": "zone-boundary point k = (0, 0, 0.5)", "distance_to_the_next_conduction_band_eV": 0.0, "hole_mass_mₑ": 6.6, "hole_masses_by_direction_mₑ": {"along a": 2.5, "along b": 40, "normal to the ab plane": 47}, "hole_density_of_states_mass_mₑ": 7.4, "effective_density_of_valence_states_at_300_K_per_cm3": 5.1e+20, "valence_top_at": "zone-boundary point k = (0.5, 0, −0.5)", "distance_to_the_next_valence_band_eV": 0.0}, "ground_state": {"method": "r²SCAN+rVV10", "program": "dft", "energy_above_hull_meV_per_atom": 305, "magnetic_order": "none"}, "notes_on_the_results": {"notes": ["Electrons, whose edge lies at the zone-boundary point k = (0, 0, 0.5): 2.22 mₑ along a, 3.41 along b and 95 normal to the ab plane, with a harmonic mean of 3.97. Their density-of-states mass, with all bands and valleys, is 3.69 mₑ. At the edge's own wavevector, the next band lies 0.14 eV higher. Among the states within 0.1 eV of the edge, that vertical distance falls to zero.", "The remaining notes are on the crystal's structure and ground state.", "Its volume ends 6% smaller than in the measured structure from which it began. The calculation leaves out thermal and zero-point expansion."], "on_the_method": {"known_error": "We have no test on crystals of molecules or on bands as narrow as its electrons' and holes', whose masses depend strongly on the functional, and whose real carriers often hop as small polarons."}}, "run_times": {"this_property": ["r²SCAN+rVV10 single point with band energies, 5 runs (68 atoms, 20 k-points): from 39 s (bands at 30 k-points) to 6.5 min (bands at 320 k-points) on 16 vCPUs (Intel Xeon), summing to 15 min.", "BoltzTraP2, band interpolation and Boltzmann transport (68 atoms, 9 bands, 311 irreducible k-points): 3 s on 4 vCPUs (AMD EPYC).", "Together these used 4.0 vCPU-hours."]}}